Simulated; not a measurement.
{"formula": "GaV4Se8", "space_group": "F-43m", "property": "surface energy and work function", "of": {"face": "(1 1 1)", "terminations": ["V, with 3 Se at 1.07 Å beneath it as cut", "Ga, with Se at 0.63 Å beneath it as cut"]}, "method": {"name": "r²SCAN on a slab", "program": "dft", "known_error": "In our r²SCAN tests on four faces of Fe and Ni, work functions were 0.25 to 1.0 eV too low, and Fe's mean surface energy matched measurement; other magnets' are untested."}, "notes": ["The surface stress is rough: in our test on one face of a metal, it went from 0.8 to 1.9 N/m with the mesh and the thickness.", "The moments are sizes, for each element's outermost atoms, however deep those lie. Each is within a sphere whose radius is about 0.4 of its atom's shortest bond, so a change in that bond at the face changes the value by that alone.", "The cut breaks 6.7 V–Se (2.69 Å) and 2.2 Ga–Se (2.41 Å) bonds per nm², for the two new faces together.", "The slab's two sides differ, so its energy and stress are their means, and any pair of numbers is in the order of the terminations.", "The slab is bare and stoichiometric. A learned potential (PET-OMat) chose its cut and starting positions, from which r²SCAN relaxed it, with its middle held. A reconstruction may have been missed, and no other thickness was tried.", "The remaining notes are on the crystal's structure and ground state.", "r²SCAN can give a metal moments that are too large, or that the real one lacks, and can choose the wrong order."], "caution": "Some of these results are doubtful; see the notes after them.", "values": {"mean_surface_energy_J_per_m2": 0.52, "work_function_eV": null, "mean_tensile_surface_stress_averaged_over_directions_N_per_m": -0.6, "outer_atoms_move_out_from_slab_middle_A": [{"V": -0.42}, {"Ga": -0.93}], "moment_within_spheres_of_topmost_atoms_μB": [{"V": 1.56}, {"V": 1.59}], "their_moment_within_spheres_in_the_crystal_μB": [{"V": 1.28}, {"V": 1.28}]}, "structure": {"cell": {"a": 10.202}, "sites": [["Ga", "4a", 0, 0, 0], ["V", "16e", 0.396, 0.396, 0.396], ["Se", "16e", 0.1365, 0.1365, 0.1365], ["Se", "16e", 0.6307, 0.6307, 0.6307]], "relaxed_in": "r²SCAN", "starting_structure": "a measured one from the Crystallography Open Database", "slab": {"atoms": 26, "thickness_A": 11.8, "surface_cell": {"a": 7.21, "b": 7.21, "gamma": 120.0}}}, "ground_state": {"method": "r²SCAN", "program": "dft", "energy_above_hull_meV_per_atom": 1, "magnetic_order": "ferromagnetic"}, "notes_on_the_results": {"notes": ["Those differ slightly, which adds to the error of any difference between the runs, and can by itself fail a check.", "The crystal has next to no gap, but the slab has one of 0.25 eV, and its Fermi level is taken at the middle of that. So its levels are unreliable, and aren't given as values.", "The slab was started in the crystal's magnetic order, and no other was tried, but the spins of some V atoms near a face turned over.", "The remaining notes are on the crystal's structure and ground state.", "The V ions lie on a symmetry axis and, by a rough count from the net moment, may have their d level partly filled, and no run started from a Jahn–Teller distortion that alternates from ion to ion. So r²SCAN could have missed a gap that needs such a distortion, or an order of the orbitals or charges.", "The ground state's bands, in r²SCAN, touch or overlap only slightly, and that functional can close a real gap."]}, "run_times": {"this_property": ["The learned potential PET-OMat, first guess at the structure, which DFT may not use (13 atoms): 7 s on 4 vCPUs (AMD EPYC).", "The learned potential PET-OMat, screening and relaxations of candidate slabs, 3 runs (at most 96 atoms): from 68 s (1 face) to 2.7 min (8 faces) on 16 vCPUs (AMD EPYC), summing to 5.5 min.", "r²SCAN relaxation in a fixed cell (26 atoms, 25 k-points, spin-polarised, cell with vacuum, 7 steps): 66 s on 16 vCPUs (AMD EPYC).", "r²SCAN single point, 6 runs (spin-polarised): from 50 s (26 atoms, 64 k-points, cell with vacuum) to 2.5 min (39 atoms, 48 k-points, cell with vacuum) on 16 vCPUs (AMD EPYC), summing to 8.2 min.", "r²SCAN single point with band energies, 3 runs (spin-polarised, cell with vacuum): from 59 s (26 atoms, 64 k-points, bands at 7 k-points) to 3.4 min (39 atoms, 48 k-points, bands at 14 k-points) on 16 vCPUs (AMD EPYC), summing to 5.6 min.", "r²SCAN relaxation in a fixed cell, 2 runs (spin-polarised, cell with vacuum): 4.7 min (26 atoms, 25 k-points, 6 steps) and 45 min (39 atoms, 20 k-points, 7 steps) on 16 vCPUs (AMD EPYC).", "Together these used 19 vCPU-hours.", "These runs were for 3 cuts of its faces together."]}}